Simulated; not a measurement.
{"material": "amorphous Ge₂₉Sb₁₈S₅₃", "nominal_atomic_percent": {"Ge": 29.0, "S": 53.0, "Sb": 18.0}, "how_its_cells_were_made": "A learned potential (a NEP) cooled 6 melts of about 100 atoms (starting temperature 1200 K) at 0.7 K/ps, under 0.3 GPa, and another, PET-MAD, annealed them. VASP, in r²SCAN+rVV10 without spin, then relaxed each glass's atoms and volume at 0 K. The melts were cooled under a load, which was chosen to bring six trial glasses near their measured densities. So fast a quench leaves more disorder than a real glass has, and the composition may really crystallise or unmix.", "cell": "Number 4 of 6. One cell's values scatter about the glass's.", "atoms_in_the_cell": {"Ge": 29, "S": 53, "Sb": 18}, "structure": {"method": "A learned potential's quench, last relaxed in r²SCAN+rVV10 by our DFT code.", "cubic_cell_side_angstrom": 13.681, "positions_angstrom": {"Ge": [[11.97, 6.14, 8.73], [8.82, 2.94, 6.17], [10.78, 13.62, 2.98], [13.01, 9.86, 12.91], [0.43, 10.4, 2.54], [8.08, 12.28, 7.11], [0.99, 10.24, 7.12], [11.62, 6.37, 0.69], [1.74, 7.16, 12.51], [6.34, 11.45, 0.46], [0.44, 6.58, 3.63], [2.65, 2.31, 2.75], [3.82, 2.94, 5.45], [10.65, 6.48, 11.85], [8.28, 4.55, 2.95], [12.25, 3.1, 3.01], [4.27, 10.19, 8.27], [1.48, 9.8, 11.55], [0.34, 9.3, 9.38], [5.41, 4.62, 1.33], [6.39, 4.5, 10.34], [10.22, 11.93, 13.56], [4.31, 11.9, 11.35], [7.62, 4.73, 13.35], [12.74, 8.64, 3.52], [4.17, 0.42, 0.25], [2.5, 7.48, 2.48], [6.18, 3.21, 6.33], [13.58, 5.28, 5.69]], "S": [[11.93, 6.55, 6.55], [12.29, 4.0, 9.25], [6.5, 3.23, 2.93], [2.21, 13.19, 0.47], [5.04, 0.3, 11.87], [8.48, 6.69, 12.69], [0.52, 1.62, 2.5], [6.74, 9.73, 1.79], [0.78, 1.77, 10.99], [10.65, 0.74, 0.67], [3.24, 8.61, 9.45], [6.17, 5.46, 5.88], [4.69, 10.46, 12.99], [7.67, 0.33, 8.56], [13.25, 5.13, 2.11], [9.02, 4.37, 7.93], [3.07, 6.47, 0.58], [12.81, 0.29, 8.12], [5.55, 3.2, 8.67], [4.28, 7.45, 3.81], [10.96, 8.21, 2.12], [13.55, 7.83, 0.26], [9.98, 12.96, 6.15], [0.07, 7.1, 9.71], [12.85, 3.24, 5.24], [10.12, 11.32, 2.29], [10.85, 9.53, 12.48], [10.16, 7.11, 9.56], [5.64, 11.34, 9.62], [3.77, 1.02, 4.16], [4.72, 4.68, 11.86], [9.76, 4.39, 4.54], [11.7, 9.65, 5.21], [3.77, 2.62, 0.73], [2.42, 9.67, 1.87], [7.87, 3.31, 11.54], [1.73, 8.56, 5.8], [11.89, 10.35, 8.92], [2.14, 11.91, 10.85], [1.0, 11.96, 4.0], [2.82, 11.59, 7.29], [13.08, 11.47, 0.86], [5.38, 9.12, 6.66], [7.65, 6.66, 2.59], [8.63, 0.75, 3.41], [9.38, 3.88, 1.03], [5.54, 13.14, 1.74], [6.33, 12.56, 5.77], [8.42, 10.25, 7.82], [1.46, 4.96, 7.23], [2.88, 4.27, 3.74], [10.08, 12.76, 10.46], [7.96, 12.18, 12.84]], "Sb": [[9.27, 7.81, 4.03], [8.31, 1.41, 1.11], [5.5, 0.54, 7.42], [10.32, 1.13, 7.78], [6.65, 7.03, 9.61], [8.17, 10.59, 3.58], [0.4, 3.68, 12.58], [12.93, 11.79, 5.73], [8.04, 6.45, 7.15], [4.18, 6.58, 8.21], [12.5, 12.61, 10.07], [9.67, 10.25, 10.16], [2.78, 5.08, 10.39], [3.0, 2.28, 9.68], [11.32, 3.7, 11.51], [0.23, 1.0, 13.61], [1.71, 2.51, 7.1], [3.74, 9.66, 4.8]]}}, "density": {"method": "The volume that VASP's r²SCAN+rVV10 gave after the learned potential's quench.", "known_error": "It was about 4% under the measured density in 32 chalcogenide glasses and films.", "g_per_cm3": 3.89}, "thermal_conductivity": {"method": "Calculated by the harmonic theory of Allen and Feldman, in r²SCAN+rVV10 without spin, by our plane-wave PAW DFT code. That relaxed the cell's atoms again at its volume, to 0.003 eV/Å, and found its force constants by perturbation theory, at 300 eV and Γ. They were interpolated to 4×4×4 wavevectors, with the long-ranged forces of the Born charges. A mode's diffusivity sums its couplings to the others by the heat flux, and we gave that sum's delta function a Gaussian's standard deviation of 0.52 meV, which is four spacings of the lower half of the modes. The modes have Bose–Einstein statistics, and the structure is frozen at every temperature. Anharmonicity, the long free paths of sound waves, any electrons' heat and a film's interfaces are left out.", "known_error": "It usually reads low, and it failed its check on changes. For about 35 chalcogenide glasses and films at room temperature, it gave a median of about 0.75 of the measured value, and 0.6 to 1.15 for eight in ten. Most bulk selenides read about 0.7, as did Ge₂Sb₂Te₅, the best-measured film, while one laboratory's films and two Te-rich glasses mostly read high. It followed the changes among bulk Ge–Ga–Se glasses, but among like tellurides it did worse than assuming none. Other temperatures are unchecked, and many such glasses soften or crystallise below 600 K.", "at_300_k_w_per_m_k": 0.209, "along_x_y_and_z_at_300_k_w_per_m_k": [0.2, 0.184, 0.242], "by_temperature_w_per_m_k": {"100 K": 0.172, "150 K": 0.191, "200 K": 0.2, "250 K": 0.206, "300 K": 0.209, "400 K": 0.212, "500 K": 0.214, "600 K": 0.214}}, "dielectric_response": {"method": "Perturbation theory in r²SCAN+rVV10 by our DFT code, on one shifted k-point, with the ions' part from the harmonic modes at Γ. One soft mode can dominate that part in a cell.", "known_error": "These weren't checked against measurements, and defect levels in a quenched cell's gap can inflate them. In 99 chalcogenide cells the electronic constant was a median 6% above that of a method in VASP, and the static one 9%. In this cell, the program warned that the k-points may be too few for this response.", "electronic_dielectric_constant": 10.2, "static_dielectric_constant": 21.1, "mean_born_charges_e": {"Ge": 2.41, "S": -1.98, "Sb": 1.94}}, "run_times": ["r²SCAN+rVV10 relaxation, perturbation theory with a field and Allen–Feldman sums in our DFT code (100 atoms): 603 s on 16 vCPUs (AMD EPYC)."]}